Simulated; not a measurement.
{"formula": "Sr2YZn6", "space_group": "P6/mmm", "property": "optical response and colour of a metal", "method": {"name": "r²SCAN", "program": "dft", "known_error": "In our tests on 21 metals, its reflectance near 633 nm missed the measured one by 4 percentage points in the median, but by 19 to 28 in copper, TiN and AuAl₂, and in an earlier test by 38 in VN."}, "notes": ["The spectrum is that of independent particles, without local fields or spin–orbit coupling. The free electrons' damping isn't calculated, but taken as 0.1 eV. The transitions between bands are smeared by 0.1 eV, and their lifetimes, which would smooth peaks and dips, are left out.", "A reflectance is a flat surface's at normal incidence, and the colour is that of its mirror reflection in daylight. They and ε are means over polarisations. The film is free-standing and has that mean ε, and the sunlight is AM1.5G. The sphere is far smaller than the wavelength, and a value for a range is a mean over photon energy. The dip is the lowest clear local minimum from 390 to 750 nm, and its place is only rough.", "The lowest plasmon is taken as the first energy at which ε₁ rises through zero with an ε₂ under 2, or under 5 if that zero is sharp. The strongest peak of energy loss can lie far higher. Over 8 eV ε₁ often grazes zero, so the plasmon can be many eV wide, and another zero could have counted. Its energy hasn't been tested against measurement."], "structure": {"cell": {"a": 7.782, "c": 3.943}, "sites": [["Sr", "2c", "1/3", "2/3", 0], ["Y", "1a", 0, 0, 0], ["Zn", "6k", 0.3272, 0, 0.5]], "relaxed_in": "r²SCAN", "starting_structure": "a guess, made by putting other elements into a known structure and scaling its cell"}, "values": {"unscreened_plasma_energy_of_free_electrons_eV": 5.0, "least_unscreened_plasma_energy_over_polarisations_eV": 4.75, "polarisation_of_plasmon_and_onset": "along c", "lowest_plasmon_eV": 11.4, "interband_onset_eV": null, "reflectance_percent": {"450 nm": 52, "550 nm": 67, "633 nm": 71, "650 nm": 71}, "permittivity_at_633_nm": {"ε1": -11, "ε2": 7.8}, "dip_in_reflectance": {"wavelength_nm": 390, "reflectance_percent": 29}, "interband_ε2": {"0.5 eV": 50, "0.75 eV": 32, "1 eV": 27, "1.25 eV": 23, "1.5 eV": 15, "2 eV": 7.1, "3 eV": 4.0, "5 eV": 5.3}, "plasmonic_quality_−ε1/ε2_at_633_nm": 1.4, "colour_CIELAB": {"L*": 86, "a*": -3, "b*": 14, "C*": 14}, "sunlight_absorbed_by_an_opaque_piece_percent": 29, "daylight_through_a_10_nm_film_percent": 49, "width_of_hyperbolic_range_eV": 0.0, "absorption_of_a_small_sphere_in_water_um2_per_um3": {"400 to 700 nm": 41, "700 to 1350 nm": 4.9}, "mean_interband_ε2_from_800_to_2500_nm": 27}, "ground_state": {"method": "r²SCAN", "program": "dft", "energy_above_hull_meV_per_atom": 65, "magnetic_order": "none"}, "notes_on_the_results": {"notes": ["The free electrons' plasma energy is 5.00 eV (4.8 across c and 5.5 along c). The plasmon is given for light polarised along c, where the crystal conducts best. With the transitions between bands, the lowest plasmon lies at 11.40 eV, where that polarisation's ε₁ rises through zero and ε₂, with the free electrons' part, is 0.50.", "Up to 8 eV, the mean ε₂ of the transitions between bands has a local peak of 6.9 at 3.9 eV. For light polarised along c, the ε₂ of the transitions between bands is already over 1 at 0.3 eV, the lowest energy that is looked at, so no onset is given. A clear window, in which it stays under 1 just above the plasmon, is looked for only where the plasmon lies under 5 eV.", "At 633 nm, by axis, ε is −15 + 7.4i across c and −3.9 + 8.7i along c. Depending on the polarisation, it reflects 81% across c and 52% along c, a contrast of 29 points.", "Between 0.5 and 5 eV, a small sphere of it in water absorbs with its most prominent peak at 2.73 eV, where its cross-section for each volume is 79 μm² per μm³ and ε is −3.3 + 2.9i for the polarisation that absorbs most. The sphere's plasmon needs ε₁ near −3.5 and a small ε₂.", "From 3.06 eV to 3.91 eV, ε₁ is negative for one polarisation and positive for another. But to count as hyperbolic it has to be larger in size than ε₂ in both, and no such range is 0.05 eV wide. Within that stretch it comes nearest at 3.28 eV, where ε is 1.6 + 5.1i across c and −1.6 + 6.1i along c."]}, "run_times": {"this_property": ["r²SCAN single point with independent-particle optics (9 atoms, 396 k-points, 128 bands, k·p interpolation between the k-points): 87 s on 4 vCPUs (AMD EPYC)."]}}